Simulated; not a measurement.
{"formula": "Ag2CdSnS4", "space_group": "Pc", "property": "point defect", "of": {"defect": "Er on Cd's site"}, "method": {"name": "HSE06 supercell at one k-point, with the atoms held where r²SCAN+rVV10 left them after a search in PBEsol, and corrected for its size, with the 4f electrons of Er held in the core, as many as Er³⁺ has", "program": "VASP 6.6.1, with our DFT code for the band gap and the permittivities, and pydefect 0.10.1 for the correction", "known_error": "This sort of defect wasn't checked systematically, but donors' levels deeper than 0.1 eV were 0.3 eV from measured ones on average, and anion vacancies' 0.5 eV; any level at which the 4f shell of Er gains or loses an electron is missing, and so is any charge that needs one."}, "notes": ["Charges from +1 to −3 were calculated, in a supercell of 48 atoms whose images lie 9.7 Å apart. There, at one mean-value k-point, away from Γ, VASP relaxed 20 defect structures with PBEsol, and then, with r²SCAN+rVV10, the best at each charge that the defect held. A relaxation stops, often at its first step in the second functional, once it is predicted to gain under 4 meV more in the first or 8 meV in the second, and that gain is counted. One that runs out of steps may have up to 50 meV left. The size correction (after Kumagai and Oba) uses a static permittivity of 9.1 to 9.5 by axis.", "Only the nearest neighbours are listed, so longer bonds may be left out.", "A shallow level's depth isn't the hybrid's own, since the model takes its mass and permittivity from the study in r²SCAN.", "The remaining notes are on the crystal's structure and ground state.", "r²SCAN+rVV10 puts Cu's and Ag's filled d levels too high, so such a compound's gap is typically 0.6 to 1.1 eV too narrow, and can close."], "caution": "Some of these results are doubtful; see the notes after them.", "values": {"host_band_gap_eV": 1.58, "stable_charges": [1, 0], "transition_levels": [{"charges": "+1/0", "above_valence_band_eV": 1.56, "below_conduction_band_eV": 0.02, "kind": "shallow donor"}]}, "structure": {"cell": {"a": 6.73, "b": 7.037, "c": 10.608, "beta": 129.5}, "sites": [["Ag", "2a", 0, 0.1566, 0], ["Ag", "2a", 0.2629, 0.3293, 0.7515], ["Cd", "2a", 0.7474, 0.324, 0.2448], ["Sn", "2a", 0.4981, 0.1742, 0.4981], ["S", "2a", 0.1353, 0.3306, 0.2552], ["S", "2a", 0.3736, 0.1474, 0.9961], ["S", "2a", 0.6271, 0.3324, 0.7421], ["S", "2a", 0.8579, 0.1781, 0.5]], "relaxed_in": "r²SCAN+rVV10", "starting_structure": "a calculated one from the Open Quantum Materials Database"}, "ground_state": {"method": "r²SCAN+rVV10", "program": "our DFT code", "energy_above_hull_meV_per_atom": 6, "magnetic_order": "none"}, "notes_on_the_results": {"notes": ["VASP then ran HSE06 on three of the defect's structures and on the perfect cell, with the atoms held. Those are the states that were stable in r²SCAN or might become so, and the hybrid hasn't tested any other charge. The valence-band top is the perfect cell's highest level, moved by r²SCAN's step from its k-point to the true top, and the gap of 1.6 eV is HSE06's by our DFT code. These values leave out spin–orbit coupling, which narrows the ground state's gap by 0.02 eV.", "As the Fermi level rises through the gap, the defect's charge goes from +1 to 0. (+1/0) is shallow: no deeper state of its electron was found, and a hydrogen-like model with a calculated band mass of 0.15 free-electron masses binds it by roughly 0.024 eV. No negative state was found to be stable in the gap (though the crossing (+1/−1) lies only 0.17 eV inside the conduction band).", "Counting from the valence-band top, the study from r²SCAN+rVV10's energies, in the same gap, has (+1/0) shallow, about 0.024 eV from the conduction-band bottom by a hydrogen-like model.", "At a charge of +1, it has 4 S at 2.58 Å, where Cd had 4 S at 2.53 Å.", "At a charge of −3 at least one starting structure didn't settle, or rearranged the whole cell, and is left out. The 4f electrons of Er are held in the core, so any band edge, level or trapping that they would bring is left out."]}, "run_times": {"this_property": ["Our DFT code, r²SCAN single point (16 atoms, 36 k-points): 19 s on 4 vCPUs (AMD EPYC).", "Our DFT code, r²SCAN single point (16 atoms, 96 k-points): 12 s on 16 vCPUs (AMD EPYC).", "Our DFT code, r²SCAN single point with band energies (16 atoms, 72 k-points, bands at 127 k-points): 30 s on 16 vCPUs (AMD EPYC).", "Our DFT code, r²SCAN single point with band energies, 2 runs (16 atoms): 30 s (54 k-points, bands at 4 k-points) and 36 s (72 k-points, bands at 5 k-points) on 4 vCPUs (AMD EPYC).", "Our DFT code, HSE06 single point (16 atoms, 54 k-points): 2.7 min on 32 vCPUs (AMD EPYC).", "Our DFT code, r²SCAN DFPT Γ-point phonons, permittivity and Born charges with their ground state (16 atoms, 72 k-points, 294-point k-mesh for the density and further k-points of its own for the field's response): 7.8 min on 16 vCPUs (AMD EPYC).", "pydefect, finite-size charge corrections, 29 runs: 2 to 3 s each on 4 vCPUs (AMD EPYC), summing to 68 s.", "Its runs, timed or not, include those on the perfect crystal, and the semilocal search for the defect's structures."]}}